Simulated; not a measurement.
{"formula": "Ba2CaPd3O6", "space_group": "Fmmm", "property": "point defect", "of": {"defect": "K on Ba's site", "site": ["Ba", "8h", 0, 0.2319, 0]}, "method": {"name": "HSE06 supercell at one k-point, with the atoms held where r²SCAN left them after a search in PBEsol, and corrected for its size", "program": "VASP 6.6.1, with our DFT code for the band gap and the permittivities, and pydefect 0.10.1 for the correction"}, "notes": ["Only the nearest neighbours are listed, so longer bonds may be left out.", "In such a compound of Pd, HSE06's gap may be too wide as well as too narrow, and the levels' depths err with it.", "The remaining notes are on the crystal's structure and ground state.", "In our tests on compounds of Rh, Ir, Pd, Pt or Au with oxygen or a halogen, the gap in r²SCAN was typically 30 to 50% narrower than HSE06's, which may itself be too wide."], "caution": "Some of these results are doubtful; see the notes after them.", "values": {"host_band_gap_eV": 3.06, "stable_charges": null, "transition_levels": [{"charges": "0/-1", "above_valence_band_eV": null, "below_conduction_band_eV": null}]}, "structure": {"cell": {"a": 8.768, "b": 11.472, "c": 15.015}, "sites": [["Ba", "8f", 0.25, 0.25, 0.25], ["Ba", "8h", 0, 0.2319, 0], ["Ca", "8i", 0, 0, 0.3291], ["Pd", "8g", 0.3257, 0, 0], ["Pd", "16n", 0.1584, 0, 0.1516], ["O", "16m", 0, 0.1175, 0.1947], ["O", "32p", 0.1875, 0.1171, 0.3986]], "relaxed_in": "r²SCAN", "starting_structure": "a measured one from the Crystallography Open Database"}, "ground_state": {"method": "r²SCAN", "program": "our DFT code", "energy_above_hull_meV_per_atom": 0, "magnetic_order": "none"}, "notes_on_the_results": {"notes": ["Charges from +1 to −1 were calculated, in a supercell of 96 atoms whose images lie 11.5 Å apart. There, at one mean-value k-point, away from Γ, VASP relaxed ten defect structures with PBEsol, and then, with r²SCAN, the best at each charge that the defect held. A relaxation stops, often at its first step in the second functional, once it is predicted to gain under 4 meV more in the first or 8 meV in the second, and that gain is counted. One that runs out of steps may have up to 50 meV left. The size correction (after Kumagai and Oba) uses a static permittivity of 12 to 67 by axis. Of two sites it is on the one that is lowest at a charge of −1, by 0.15 eV in PBEsol. Its other charges were started only there, and on another site its levels may differ.", "VASP then ran HSE06 on two of the defect's structures and on the perfect cell, with the atoms held. Those are the states that were stable in r²SCAN or might become so, and the hybrid hasn't tested any other charge. The valence-band top is the perfect cell's highest level, moved by r²SCAN's step from its k-point to the true top, and the gap of 3.1 eV is HSE06's by our DFT code.", "The study in r²SCAN has these doubts. A hole traps itself beside it by 0.44 eV, and in the perfect crystal by perhaps 0.30 eV, so the defect hardly binds it, and the energy and levels at a charge of 0 aren't counted. The hybrid ran only on its structures, so a level beside a charge of 0 isn't settled here either.", "A carrier is widely spread in the hybrid. In so small a cell its exchange with itself and the size correction then make its level too deep, so that isn't settled. In our tests such acceptors came out 0.15 to 0.35 eV deeper than measured.", "As the Fermi level rises through the gap, the defect's charge seems to go from 0 to −1. (0/−1) isn't settled, and came out 0.31 eV above the valence-band top and 2.75 eV below the conduction-band bottom. No positive state was found to be stable in the gap (but no starting structure put a second hole into the first one's distortion).", "Counting from the valence-band top, the study from r²SCAN's energies, in the same gap, has (0/−1) at 0.44 eV. That study's energy at a charge of 0 isn't plain r²SCAN's, whose self-interaction tends to spread a carrier. The trapped hole's energy is taken from its orbital, as calculated in the same structure without that carrier. Not all of that study's levels are settled.", "At a charge of −1, it has 10 O at 2.91 to 3.48 Å and 2 Pd at 3.52 to 3.63 Å, where Ba had 10 O at 2.83 to 3.40 Å and 2 Pd at 3.44 Å. At a charge of 0, with one unpaired electron and 57% of the atoms' spin on two Pd, it has 10 O at 2.88 to 3.48 Å and 2 Pd at 3.47 to 3.55 Å, where Ba had 10 O at 2.83 to 3.40 Å and 2 Pd at 3.44 Å.", "At a charge of 0 a carrier has a wide orbital, which in so small a cell gains up to 0.09 eV too much by exchange with itself, so it may be bound that much less. With self-interaction taken out, the study in r²SCAN traps a hole 0.44 eV from the valence-band top, at a charge of 0. Methods can differ by half an eV or more on such a carrier, even on one structure."], "on_the_method": {"known_error": "Only two deep acceptors' levels were checked, which were 0.06 and 0.13 eV deeper than measured."}}, "run_times": {"this_property": ["Our DFT code, r²SCAN single point (24 atoms, 32 k-points): 20 s on 4 vCPUs (Intel Xeon).", "Our DFT code, HSE06 single point with band energies (24 atoms, 32 k-points, bands at 5 k-points): 2.7 min on 16 vCPUs (AMD EPYC).", "Our DFT code, r²SCAN single point with band energies (24 atoms, 63 k-points, bands at 4 k-points): 27 s on 4 vCPUs (Intel Xeon).", "Our DFT code, r²SCAN DFPT Γ-point phonons, permittivity and Born charges with their ground state (24 atoms, 45 k-points, further k-points of its own for the field's response): 1.9 min on 16 vCPUs (AMD EPYC).", "Our DFT code, r²SCAN DFPT Γ-point phonons with their ground state (24 atoms, 189 k-points): 3.7 min on 16 vCPUs (AMD EPYC).", "pydefect, finite-size charge corrections, 23 runs: 2 to 4 s each on 4 vCPUs, summing to 62 s.", "Its runs, timed or not, include those on the perfect crystal, and the semilocal search for the defect's structures."]}}